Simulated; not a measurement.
{"formula": "AgRhS2", "space_group": "P6_3/mmc", "property": "electric field gradients and quadrupole couplings", "method": {"name": "r²SCAN", "program": "dft", "known_error": "In our tests on 74 crystals, 83 quadrupole couplings of various elements lay typically 10% from the measured ones, and within 25% four times in five, though small ones can be far off."}, "notes": ["The gradients are for atoms at rest. Vzz is the tensor's principal value of largest size. A coupling is the size of eQVzz/h, for the isotope's tabulated quadrupole moment Q (Stone, IAEA, INDC(NDS)-0833, 2021).", "The remaining notes are on the crystal's structure and ground state.", "r²SCAN puts Cu's and Ag's filled d levels too high, so such a compound's gap is typically 0.6 to 1.1 eV too narrow, and can close."], "structure": {"cell": {"a": 3.533, "c": 14.299}, "sites": [["Ag", "2c", "1/3", "2/3", 0.25], ["Rh", "2a", 0, 0, 0], ["S", "4f", "1/3", "2/3", 0.084]], "relaxed_in": "r²SCAN", "starting_structure": "a calculated one from the Alexandria database"}, "values": {"sites": {"Ag": {"Vzz_1e21_V_per_m2": -21.0, "asymmetry": 0.0}, "Rh": {"Vzz_1e21_V_per_m2": 4.93, "asymmetry": 0.0}, "S": {"Vzz_1e21_V_per_m2": 1.87, "asymmetry": 0.0, "Vzz_axis": "along c (towards a neighbouring Ag)", "isotope": "33S", "quadrupole_coupling_size_MHz": 3.15, "highest_NQR_line_MHz": 1.57}}}, "ground_state": {"method": "r²SCAN", "program": "dft", "energy_above_hull_meV_per_atom": 0, "magnetic_order": "none"}, "notes_on_the_results": {"notes": ["By Löwdin's projections, S's p orbital along the axis of Vzz holds 1.52 electrons, and the two across it 1.52 each on average. These counts move charge from anions to cations, so they compare only between sites with like neighbours, and to about 0.03 electron. In our tests an imbalance of under 0.2 electron followed the gradient poorly."]}, "run_times": {"this_property": ["r²SCAN single point with electric field gradients (8 atoms, 363 k-points): 6 s on 4 vCPUs (AMD EPYC).", "r²SCAN single point (8 atoms, 363 k-points): 9 s on 4 vCPUs (AMD EPYC).", "Together these used 60 vCPU-seconds."]}}